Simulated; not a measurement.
{"formula": "Zr2Ni2InBi", "space_group": "I-42d", "property": "band gap under pressure", "method": {"name": "r²SCAN, from cells of slightly less and more volume with the shape and atoms relaxed, at 0 K", "program": "dft", "known_error": "In our tests of r²SCAN on nine mostly stiff crystals without moments, the gap's dE/d ln V was on average 1.0 eV from the measured one and its dE/dP 7 meV per GPa, though a soft crystal's error per GPa can be many times that."}, "notes": ["The slopes leave out spin–orbit coupling, which can change them.", "The remaining notes are on the crystal's structure and ground state.", "Without spin–orbit coupling, the gap in r²SCAN of a compound of Pb, Bi or Po can be far wider than the real one, as it is in PbTe and Bi₂Te₃."], "caution": "Some of these results are doubtful; see the notes after them.", "structure": {"cell": {"a": 6.171, "c": 12.371}, "sites": [["Zr", "8c", 0, 0, 0.2443], ["Ni", "8d", 0.2502, 0.25, 0.125], ["In", "4a", 0, 0, 0], ["Bi", "4b", 0, 0, 0.5]], "relaxed_in": "r²SCAN", "starting_structure": "a calculated one from the Open Quantum Materials Database"}, "values": {"gap_slope_with_pressure_meV_per_GPa": 4.9, "gap_slope_with_log_volume_eV": -0.59, "least_direct_gap_slope_with_log_volume_eV": -0.59, "hydrostatic_bulk_modulus_GPa": 121}, "ground_state": {"method": "r²SCAN", "program": "dft", "energy_above_hull_meV_per_atom": 0, "band_gap_eV": 0.54, "band_gap_with_spin_orbit_eV": 0.53, "magnetic_order": "none"}, "notes_on_the_results": {"notes": ["With 2% less and more volume (steps of 0.02 in ln V), and the shape and atoms relaxed, the pressure changes by +2.53 and −2.31 GPa, which is a bulk modulus of 121 GPa. Each 1% of volume changes a by 0.33% and c by 0.35%.", "The r²SCAN gap changes by +12 meV when squeezed and by −12 meV when stretched, so dE/d ln V is −0.59 eV and dE/dP is 4.9 meV per GPa.", "The gap stays direct, so the least direct gap has nearly the same slope.", "A slope of under 1 eV in the volume is within the method's error, so even its sign is unsure."]}, "run_times": {"this_property": ["r²SCAN relaxation in a fixed cell, 5 runs (12 atoms, 144 k-points): from 7 s (1 step) to 21 s (4 steps) on 16 vCPUs (AMD EPYC), summing to 69 s.", "r²SCAN single point with band energies, 3 runs (12 atoms, 5×5×5 k-mesh, bands at 31 k-points): 30 to 31 s each on 4 vCPUs (AMD EPYC), summing to 91 s.", "Together these used 24 vCPU-minutes."]}}